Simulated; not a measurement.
{"formula": "NiGeF6", "space_group": "R-3", "property": "band gap and magnetic moments under pressure", "method": {"name": "r²SCAN+U (U = 2.4 eV on Ni), from cells of slightly less and more volume with the shape and atoms relaxed, at 0 K", "program": "dft", "known_error": "In our tests of r²SCAN on nine mostly stiff crystals without moments, the gap's dE/d ln V was on average 1.0 eV from the measured one and its dE/dP 7 meV per GPa, though a soft crystal's error per GPa can be many times that, and those tests say nothing of a magnet's slopes."}, "notes": ["The remaining notes are on the crystal's structure and ground state.", "In our tests on five chlorides and bromides, the gap in r²SCAN with a U was up to 1.5 eV too narrow. We have tested no fluoride, whose gap may be several eV too narrow.", "r²SCAN+U can choose the wrong magnetic order, or give one to a crystal that really has none."], "structure": {"cell": {"a": 4.914, "c": 13.203}, "sites": [["Ni", "3a", 0, 0, 0], ["Ge", "3b", 0, 0, 0.5], ["F", "18f", 0.0212, 0.382, 0.2454]], "relaxed_in": "r²SCAN+U (U = 2.4 eV on Ni)", "starting_structure": "a calculated one, made by putting other elements into a structure from the Materials Project or the Crystallography Open Database and relaxing it with the learned potential PET-OMat"}, "values": {"gap_slope_with_pressure_meV_per_GPa": 39.4, "gap_slope_with_log_volume_eV": -1.45, "least_direct_gap_slope_with_log_volume_eV": -1.4, "log_moment_slope_with_log_volume": -0.03, "hydrostatic_bulk_modulus_GPa": 36.7}, "ground_state": {"method": "r²SCAN+U", "program": "dft", "energy_above_hull_meV_per_atom": 0, "band_gap_eV": 5.28, "magnetic_order": "antiferromagnetic"}, "notes_on_the_results": {"notes": ["With 2% less and more volume (steps of 0.02 in ln V), and the shape and atoms relaxed, in the same magnetic order, the pressure changes by +0.80 and −0.67 GPa, which is a bulk modulus of 36.7 GPa. Each 1% of volume changes a by 0.50% and c by 0.00%.", "The r²SCAN+U gap changes by +29 meV when squeezed and by −29 meV when stretched, so dE/d ln V is −1.45 eV and dE/dP is 39.4 meV per GPa.", "The least direct gap changes by +28 meV when squeezed and by −28 meV when stretched, so its dE/d ln V is −1.40 eV and its dE/dP is 38.0 meV per GPa.", "The integral of the spin density's size, which is 0.25 μB per atom, changes by +0.05% when squeezed and by −0.05% when stretched, so d ln m/d ln V is −0.03."]}, "run_times": {"this_property": ["r²SCAN+U relaxation in a fixed cell, 5 runs (16 atoms, 256 k-points, spin-polarised): from 14 s (1 step) to 28 s (4 steps) on 16 vCPUs (AMD EPYC), summing to 91 s.", "r²SCAN+U single point with band energies, 3 runs (16 atoms, 256 k-points, bands at 32 k-points, spin-polarised): 9 to 13 s each on 16 vCPUs (AMD EPYC), summing to 33 s.", "Together these used 33 vCPU-minutes."]}}